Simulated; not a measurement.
{"formula": "CuAg9Au2", "space_group": "P-1", "property": "Mössbauer parameters", "of": {"nucleus": "197Au"}, "method": {"name": "r²SCAN", "program": "dft", "known_error": "Those of linear gold(I) were 11 to 38% too small, and those of square-planar gold(III) up to 1.9 mm/s off, most of all where the measured one is near zero."}, "notes": ["Spin–orbit coupling is left out, which can move the gradients at and beside Au. In our tests it moved some heavy elements' by next to nothing, and Bi's in Bi₂Se₃ by over half."], "caution": "Some of these results are doubtful; see the notes after them.", "values": {"sites": {"Au": {"isomer_shift_mm_per_s": null, "quadrupole_splitting_mm_per_s": 0.24}}}, "structure": {"cell": {"a": 4.999, "b": 6.391, "c": 6.474, "alpha": 84.43, "beta": 82.21, "gamma": 82.6}, "sites": [["Cu", "1a", 0, 0, 0], ["Ag", "1h", 0.5, 0.5, 0.5], ["Ag", "2i", 0.0026, 0.3292, 0.6708], ["Ag", "2i", 0.2443, 0.2467, 0.2481], ["Ag", "2i", 0.2495, 0.9191, 0.5875], ["Ag", "2i", 0.5002, 0.1644, 0.8361], ["Au", "2i", 0.2473, 0.5951, 0.9177]], "relaxed_in": "r²SCAN", "starting_structure": "a calculated one from the Alexandria database"}, "ground_state": {"method": "r²SCAN", "program": "dft", "energy_above_hull_meV_per_atom": 38, "magnetic_order": "none"}, "notes_on_the_results": {"notes": ["The parameters are for atoms at rest. Velocities are for the γ ray of 77.3 keV. The splitting has the sign of eQVzz, for the ground level's tabulated quadrupole moment Q of +547 mb (Stone, IAEA, INDC(NDS)-0833, 2021).", "At Au the isomer shift comes out as +1.23 mm/s.", "At Au, a coarser mesh of k-points changes the quadrupole splitting by 0.07 mm/s.", "So its gradient, in 10²¹ V/m², isn't given as a value: Vzz = +1.97 at 30° to its shortest bond (to Cu) and η = 0.94.", "By Löwdin's projections in the DFT code, Au's d orbitals hold 9.80 electrons, and dxy + dx²−y² − (dxz + dyz)/2 − dz² is 0.00, with z along the axis of Vzz. These counts move charge from anions to cations, so they compare only between sites with like neighbours, and to about 0.03 electron. A positive imbalance makes Vzz more positive, but uneven p orbitals, which aren't counted, often outweigh it.", "The isomer shift is against a source in Pt, from the density at the nucleus by a straight line that is fitted to the measured shifts of 12 sites. It misses those by nearly a fifth of their range, so the shift isn't given as a value."]}, "run_times": {"this_property": ["r²SCAN single point with electric field gradients (12 atoms, 980 k-points): 48 s on 16 vCPUs (Intel Xeon).", "r²SCAN single point with electric field gradients on a coarser k-mesh as a check (12 atoms, 480 k-points): 58 s on 16 vCPUs (Intel Xeon).", "r²SCAN single point (12 atoms, 480 k-points): 45 s on 16 vCPUs (AMD EPYC).", "Together these used 40 vCPU-minutes."]}}